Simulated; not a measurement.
{"film": "amorphous La₂Hf₂O₇", "guest": "Mn", "charge": "0", "method": "Plane-wave PAW DFT in our DFT code, at Γ, in fixed periodic cells with one added atom of the guest. Many starts were proposed by a learned potential, and r²SCAN found every structure here, with a cutoff of 330 eV, coarse grids and a held total spin. Energies are single points at those structures, with a free spin and the program's search for lower electronic states, in r²SCAN, r²SCAN+rVV10 and PBEsol at 570 eV, and in HSE06 and DD-PBE0 at 510 eV. (The cutoffs are smooth, and the program's warnings quote their upper ends, 10% higher.) Another method may prefer another site, spin or path than r²SCAN's. DD-PBE0 is PBE0 with 1/ε∞ of exact exchange, here 0.24. A full shell with a wide gap was tested for a magnetic state only in r²SCAN. There is no spin–orbit coupling, and no thermal or zero-point term. A cell's highest filled and lowest empty Kohn–Sham levels are given where they lie at the guest, shifted for its images, which can put them outside the gap.", "cells": "The film is modelled by 6 periodic cells, with no surface, which were chosen from 8 for a low energy and a wide gap. First the learned potential PET-MAD-S 1.6 quenched them from the melt at a median rate of about 80 K/ps, with springs to keep hot anions from pairing. r²SCAN, in an earlier build of our DFT code, then aged each by keeping whichever of over 100 local disturbances lowered it, and r²SCAN+rVV10 relaxed it to zero stress. This record uses 2 of them.", "check_against_measurements": "This film and charge haven't been checked. In the method's main check, which it missed, singly charged ions' barriers in SiO₂ and As₂Se₃ were about a quarter too low. Six looser comparisons were from 56% too low to 31% too high, and four disputed or doubtful measurements were missed by factors of 2 to 9.", "known_errors": "Cells' barriers scatter by a median 21% of their mean. A missed chain leaves a barrier too high, and a missed site too low. Searched twice as hard from another seed, 11 barriers under 2.8 eV moved by a mean of 7% (37% at worst). Higher ones are usually too high: 11 moved by a mean of 12% (39% at worst), mostly downwards. The RPA, at r²SCAN's structures, differed from 113 full shells' barriers by a mean of 4%, and VASP's r²SCAN from 14 barriers by 1%. In cells four times as large, 9 barriers at charge +1 moved by a mean of 1.4%, and 3 other saddles weren't found again. Real films have rarer and deeper traps, and other defects, than a few small cells do.", "film_alone": {"atoms_in_a_cell": {"Hf": 20, "La": 20, "O": 70}, "density_g_per_cm3": 7.73, "r²SCAN_permittivity_at_Γ_as_a_median_of_three_cells": {"static": 21.91, "optical": 4.13}, "gap_at_Γ_eV": {"r²SCAN": 4.1, "r²SCAN+rVV10": 4.03, "PBEsol": 3.6, "HSE06": 5.19, "DD-PBE0": 5.84}}, "definitions": "A cell's barrier is the highest top on the lowest chain of hops found that takes the guest from its lowest site to a site at least 10 Å away, and counts from the lowest site. The search, in r²SCAN, pulled the guest from the low sites in many directions, ran elastic bands between some of them, converged the saddles that mattered, and relaxed to both sides of each. The other methods were run only at the first site and r²SCAN's one or two highest tops, so they can miss their own highest. It's that atom's own barrier, with no field and no other defect. The charge is the whole cell's, and the barrier has no correction for its images. The film's strain energy is that of its atoms as they stand, with the guest taken away, over the untouched film. Its lasting change compares the last site with the first, each emptied and relaxed. Two of the film's atoms count as bonded up to 0.33 Å over their covalent radii's sum, unless both are Si, Ge, B or P and they share two or more N, O or C neighbours. A bond is listed as broken or made only if their distance also changes by over 0.5 Å, and a metal's contacts with metals, Si or Ge aren't listed.", "this_charge's_mean_energy_over_the_stablest_at_mid-gap_eV": {"r²SCAN": 2.62, "HSE06": 3.34}, "mean_barrier_eV": {"r²SCAN": 1.76, "r²SCAN+rVV10": 1.8, "PBEsol": 1.34, "HSE06": 1.84, "DD-PBE0": 1.86}, "methods_spread_percent_of_r²SCAN's": 30, "methods_agree_on_the_cells'_order": true, "rates": {"about": "log₁₀ of the rate a second of such a move, from each method's mean barrier, with an assumed prefactor of 10¹³ a second, no field, and the film and the charge unchanged. An error of 0.2 eV is 1.5 powers of ten at 400 °C.", "100 °C": {"r²SCAN": -10.8, "r²SCAN+rVV10": -11.3, "PBEsol": -5.1, "HSE06": -11.9, "DD-PBE0": -12.1, "r²SCAN's_slowest_and_fastest_cells": [-13.9, -7.8]}, "400 °C": {"r²SCAN": -0.2, "r²SCAN+rVV10": -0.5, "PBEsol": 3.0, "HSE06": -0.8, "DD-PBE0": -0.9, "r²SCAN's_slowest_and_fastest_cells": [-1.9, 1.5]}}, "by_cell": {"cell 1": {"search": "284 pulls and 17 bands met 114 sites and 21 converged saddles, in 11,825 force calls, of which the last 4,028 gained little or nothing.", "barrier_eV": {"r²SCAN": 1.54, "r²SCAN+rVV10": 1.57, "PBEsol": 1.16, "HSE06": 1.63, "DD-PBE0": 1.64}, "r²SCAN": {"lowest_site": {"film's_bonds_changed": {"broken": {"La–O": 3}, "made": {"La–O": 4}}, "neighbours_Å": "O 1.97, O 1.99, La 3.21, La 3.32", "guest's_Bader_charge_e": 0.28, "cell's_moment_μB": 5.0, "guest's_Hirshfeld_moment_μB": 4.36, "highest_filled_level": {"over_the_film's_valence_edge_eV": 2.64, "share_on_the_guest": 0.57}, "film's_strain_energy_eV": 1.64, "atoms_within_3.6_Å_of_the_guest_xyz": "O 1.03 -1.68 0.12; O -0.02 0.33 1.97; O -2.89 -0.83 -0.17; La -2.41 -0.05 2.03; La 2.79 1.59 0.01; La -0.22 -2.70 -1.81; La 1.21 -1.67 2.53; La -0.83 2.86 -1.47; O 3.22 -0.41 1.22; O -1.57 -1.01 -2.95"}, "highest_top": {"distance_from_the_lowest_site_Å": 10.1, "film's_bonds_changed_since_then": {"broken": {"Hf–O": 1, "La–O": 6}, "made": {"La–O": 5}}, "neighbours_Å": "O 1.86, O 1.98, O 2.16, La 2.76, La 2.95, La 3.05", "guest's_Bader_charge_e": 1.01, "cell's_moment_μB": 5.0, "guest's_Hirshfeld_moment_μB": 3.74, "highest_filled_level": {"over_the_film's_valence_edge_eV": 3.37, "share_on_the_guest": 0.54}, "film's_strain_energy_eV": 2.78, "atoms_within_3.6_Å_of_the_guest_xyz": "O 1.73 0.41 -0.58; O -0.74 -0.62 1.72; O -0.20 -2.09 -0.51; O -2.32 1.12 -0.73; O 0.49 2.19 1.48; La 0.34 -0.79 -2.62; La 1.93 0.54 2.17; Hf -1.69 -2.38 0.81; La -1.86 1.92 1.47"}, "hops": [{"top_eV": 1.16, "top_is": "the highest point of a pull or a band, as no saddle converged", "neighbours_at_the_top_Å": "O 1.99, O 2.02, O 2.19, La 2.87", "next_site_eV": 0.06, "neighbours_there_Å": "O 2.05, O 2.10, O 2.12, Hf 3.44", "guest_moves_Å": 0.4, "film's_largest_move_Å": 1.7}, {"top_eV": 1.41, "neighbours_at_the_top_Å": "O 1.90, O 1.94, O 2.00", "next_site_eV": 0.43, "neighbours_there_Å": "O 1.84, O 1.88, O 2.09", "guest_moves_Å": 4.2, "film's_largest_move_Å": 1.1, "lesser_sites_passed": 2}, {"top_eV": 0.88, "neighbours_at_the_top_Å": "O 2.05, O 2.13, O 2.20, La 3.21", "next_site_eV": 0.16, "neighbours_there_Å": "O 1.99, O 2.04, O 2.35, La 3.10, La 3.34", "guest_moves_Å": 2.5, "film's_largest_move_Å": 1.6, "lesser_sites_passed": 3}, {"top_eV": 0.63, "top_is": "the highest point of a pull or a band, as no saddle converged", "neighbours_at_the_top_Å": "O 2.03, O 2.15, La 3.00, Hf 3.15", "next_site_eV": 0.01, "neighbours_there_Å": "O 2.02, O 2.02, O 2.07, O 2.12, La 3.09", "guest_moves_Å": 3.6, "film's_largest_move_Å": 1.1, "lesser_sites_passed": 2}, {"top_eV": 1.17, "top_is": "a site with next to no barrier beside it", "neighbours_at_the_top_Å": "O 1.85, O 1.89, O 2.01, La 2.89", "next_site_eV": 1.0, "neighbours_there_Å": "O 1.85, O 1.89, O 2.08, La 2.89", "guest_moves_Å": 1.5, "film's_largest_move_Å": 0.9, "lesser_sites_passed": 1}, {"top_eV": 1.54, "neighbours_at_the_top_Å": "O 1.86, O 1.98, O 2.16, La 2.76, La 2.95, La 3.05", "next_site_eV": 1.13, "neighbours_there_Å": "O 1.99, O 2.01, O 2.17, O 2.46, La 2.71, La 2.82", "guest_moves_Å": 1.4, "film's_largest_move_Å": 0.6}], "film's_bonds_changed_at_the_end": {"broken": {"Hf–O": 1, "La–O": 6}, "made": {"La–O": 4}}, "lasting_change_in_the_film_eV": -0.32}}, "cell 2": {"search": "16 paths that a learned potential proposed, 518 pulls and 26 bands met 232 sites and 59 converged saddles, in 21,371 force calls, of which the last 3,993 gained little or nothing. It had gone on from a lower site that was found after it first ended.", "barrier_eV": {"r²SCAN": 1.99, "r²SCAN+rVV10": 2.02, "PBEsol": 1.52, "HSE06": 2.05, "DD-PBE0": 2.07}, "r²SCAN": {"lowest_site": {"film's_bonds_changed": {"broken": {"Hf–O": 2, "La–O": 18}, "made": {"Hf–O": 1, "La–O": 17}}, "neighbours_Å": "O 1.95, O 2.05, O 2.05, La 3.29", "guest's_Bader_charge_e": 0.67, "cell's_moment_μB": 3.0, "guest's_Hirshfeld_moment_μB": 3.57, "film's_strain_energy_eV": 1.86, "atoms_within_3.6_Å_of_the_guest_xyz": "O -1.72 -0.91 0.13; O 1.15 1.16 -1.24; O 0.83 0.32 1.85; Hf -0.78 1.94 -1.97; O 2.81 -1.05 -0.13; O -1.24 0.10 -2.80; Hf 2.40 -0.31 -1.97; La -0.99 2.93 1.13; Hf 1.07 -1.47 2.76; O -2.47 2.12 -0.67; La -0.83 -2.31 -2.25; Hf -2.62 -0.95 1.99; O -0.91 -2.03 2.71"}, "highest_top": {"distance_from_the_lowest_site_Å": 3.7, "film's_bonds_changed_since_then": {"broken": {"Hf–O": 1, "La–O": 17}, "made": {"Hf–O": 2, "La–O": 18}}, "neighbours_Å": "O 1.91, O 2.01, O 2.09, O 2.52, Hf 2.54, La 2.67, La 3.01", "guest's_Bader_charge_e": 0.58, "cell's_moment_μB": 3.0, "guest's_Hirshfeld_moment_μB": 3.0, "highest_filled_level": {"over_the_film's_valence_edge_eV": 2.88, "share_on_the_guest": 0.54}, "film's_strain_energy_eV": 1.84, "atoms_within_3.6_Å_of_the_guest_xyz": "O 1.26 0.80 -1.18; O 0.33 -1.94 0.40; O -0.49 2.02 0.21; O 1.31 0.30 2.13; Hf 1.59 1.83 0.77; La -1.51 -1.80 -1.26; Hf -2.46 1.52 -0.62; La -0.68 -1.12 2.71; La 2.64 -1.48 1.27; O -3.00 0.56 1.27; O -1.52 1.64 -2.47; O 0.34 -1.17 -3.20; O 3.37 0.82 0.41; Hf 1.99 0.13 -2.87"}, "hops": [{"top_eV": 1.47, "neighbours_at_the_top_Å": "O 1.83, O 1.99, O 2.11, La 2.88", "next_site_eV": 0.8, "neighbours_there_Å": "O 1.83, O 1.89, O 2.21, La 2.87, La 2.99", "guest_moves_Å": 2.1, "film's_largest_move_Å": 2.0, "lesser_sites_passed": 2}, {"top_eV": 1.13, "neighbours_at_the_top_Å": "O 1.88, O 1.98, O 2.11, Hf 2.63, La 2.94", "next_site_eV": 0.27, "neighbours_there_Å": "O 1.88, O 1.90, O 2.26, La 3.07", "guest_moves_Å": 1.5, "film's_largest_move_Å": 1.1, "lesser_sites_passed": 1}, {"top_eV": 1.99, "neighbours_at_the_top_Å": "O 1.91, O 2.01, O 2.09, O 2.52, Hf 2.54, La 2.67, La 3.01", "next_site_eV": 1.42, "neighbours_there_Å": "O 1.85, O 1.87, La 2.71, La 2.83", "guest_moves_Å": 1.4, "film's_largest_move_Å": 1.8}, {"top_eV": 1.99, "neighbours_at_the_top_Å": "O 1.95, O 1.95, O 2.31, La 2.79, La 2.85", "next_site_eV": 0.55, "neighbours_there_Å": "O 2.03, O 2.05, O 2.08, O 2.18, La 3.12", "guest_moves_Å": 3.5, "film's_largest_move_Å": 2.2, "lesser_sites_passed": 4}, {"top_eV": 1.83, "neighbours_at_the_top_Å": "O 2.01, O 2.02, O 2.48, O 2.58, O 2.59, La 3.01", "next_site_eV": 0.73, "neighbours_there_Å": "O 2.02, O 2.02, O 2.02, La 2.89", "guest_moves_Å": 3.5, "film's_largest_move_Å": 2.2, "lesser_sites_passed": 5}, {"top_eV": 1.81, "neighbours_at_the_top_Å": "O 1.99, O 1.99, O 2.03, O 2.23, La 2.72", "next_site_eV": 1.55, "neighbours_there_Å": "O 1.99, O 1.99, O 2.02, O 2.31, La 2.72", "guest_moves_Å": 2.4, "film's_largest_move_Å": 0.4}], "film's_bonds_changed_at_the_end": {"broken": {"Hf–O": 1, "La–O": 16}, "made": {"Hf–O": 1, "La–O": 17}}, "lasting_change_in_the_film_eV": -0.34}}}, "doubts": ["Some of these results are doubtful; see the notes after them."], "notes_on_the_results": {"doubts": ["At the highest top in cell 1, in r²SCAN, r²SCAN+rVV10, PBEsol, HSE06 and DD-PBE0, an electron lies in the film, away from the guest."]}, "run_times": ["further relaxations at one charge, in r²SCAN at the searches' cutoff, in our DFT code, 2 runs (111 atoms): 227 to 239 s each on one H100.", "a stretch of the search for hops, in r²SCAN at the searches' cutoff, in our DFT code, 7 runs (111 atoms): 1,025 to 2,025 s each on one H100.", "bands that could complete a lower chain, in r²SCAN at the searches' cutoff, in our DFT code, 5 runs (111 atoms): 80 to 169 s each on one H100.", "single points in r²SCAN, with the search for lower states, in our DFT code, 9 runs (110 to 111 atoms): 300 to 1,851 s each on 8 vCPUs (AMD EPYC 9755).", "single points in r²SCAN, then r²SCAN+rVV10, then PBEsol, with the search for lower states, in our DFT code, 6 runs (111 atoms): 557 to 1,000 s each on 8 vCPUs (AMD EPYC 9755).", "single points in HSE06, then DD-PBE0, with the search for lower states, in our DFT code, 6 runs (111 atoms): 40 to 74 s each on one H100.", "relaxations of the film with the guest taken out, in r²SCAN at the searches' cutoff, in our DFT code, 3 runs (110 atoms): 494 to 779 s each on 4 vCPUs (AMD EPYC 9755).", "searches for saddles and their ends with a learned potential, and not DFT, 4 runs (111 atoms): 147 to 438 s each on one shared H100.", "saddles from proposed paths, in r²SCAN at the searches' cutoff, in our DFT code, 2 runs (111 atoms): 376 to 697 s each on one H100."]}